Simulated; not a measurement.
{"formula": "MgCuAu3", "space_group": "C2/c", "property": "Mössbauer parameters", "of": {"nucleus": "197Au"}, "method": {"name": "r²SCAN", "program": "dft", "known_error": "Those of linear gold(I) were 11 to 38% too small, and those of square-planar gold(III) up to 1.9 mm/s off, most of all where the measured one is near zero."}, "notes": ["Spin–orbit coupling is left out, which can move the gradients at and beside Au. In our tests it moved some heavy elements' by next to nothing, and Bi's in Bi₂Se₃ by over half.", "Where the asymmetry is near 1, the signs and Vzz's axis say little.", "The line was fitted to shifts from −1.47 to +2.45 mm/s, so one outside that range may be further off."], "values": {"sites": {"Au1": {"isomer_shift_mm_per_s": null, "quadrupole_splitting_mm_per_s": 1.0, "Vzz_1e21_V_per_m2": 9.35, "asymmetry": 0.19, "Vzz_axis": "at 67° to its shortest bond (to Cu)"}, "Au2": {"isomer_shift_mm_per_s": null, "quadrupole_splitting_mm_per_s": 1.33, "Vzz_1e21_V_per_m2": 11.0, "asymmetry": 0.95, "Vzz_axis": "at 47° to its shortest bond (to Mg)"}, "Au3": {"isomer_shift_mm_per_s": null, "quadrupole_splitting_mm_per_s": 1.09, "Vzz_1e21_V_per_m2": 10.2, "asymmetry": 0.07, "Vzz_axis": "at 67° to its shortest bond (to Cu)"}}}, "structure": {"cell": {"a": 4.737, "b": 14.815, "c": 4.733, "beta": 102.84}, "sites": [["Mg", "4e", 0, 0.1522, 0.25], ["Cu", "4e", 0, 0.3529, 0.25], ["Au", "4e", 0, 0.5555, 0.25], ["Au", "4e", 0, 0.7492, 0.25], ["Au", "4e", 0, 0.9425, 0.25]], "relaxed_in": "r²SCAN", "starting_structure": "a calculated one from the Alexandria database"}, "ground_state": {"method": "r²SCAN", "program": "dft", "energy_above_hull_meV_per_atom": 41, "magnetic_order": "none"}, "notes_on_the_results": {"notes": ["The parameters are for atoms at rest. Velocities are for the γ ray of 77.3 keV. The splitting has the sign of eQVzz, for the ground level's tabulated quadrupole moment Q of +547 mb (Stone, IAEA, INDC(NDS)-0833, 2021). A site's number counts its element's sites in the structure's order.", "At Au1 the isomer shift comes out as +1.27 mm/s.", "At Au2 the isomer shift comes out as +2.52 mm/s.", "At Au3 the isomer shift comes out as +1.66 mm/s.", "By Löwdin's projections in the DFT code, Au1's d orbitals hold 9.79 electrons, and dxy + dx²−y² − (dxz + dyz)/2 − dz² is −0.01, with z along the axis of Vzz; Au2's d orbitals hold 9.79 electrons, and dxy + dx²−y² − (dxz + dyz)/2 − dz² is −0.01, with z along the axis of Vzz; Au3's d orbitals hold 9.80 electrons, and dxy + dx²−y² − (dxz + dyz)/2 − dz² is −0.01, with z along the axis of Vzz. These counts move charge from anions to cations, so they compare only between sites with like neighbours, and to about 0.03 electron. A positive imbalance makes Vzz more positive, but uneven p orbitals, which aren't counted, often outweigh it.", "The isomer shift is against a source in Pt, from the density at the nucleus by a straight line that is fitted to the measured shifts of 12 sites. It misses those by nearly a fifth of their range, so the shift isn't given as a value."]}, "run_times": {"this_property": ["r²SCAN single point with electric field gradients (10 atoms, 2,673 k-points): 93 s on 16 vCPUs (Intel Xeon).", "r²SCAN single point with electric field gradients on a coarser k-mesh as a check (10 atoms, 1,323 k-points): 48 s on 16 vCPUs (Intel Xeon).", "r²SCAN single point (10 atoms, 675 k-points): 20 s on 16 vCPUs (AMD EPYC).", "Together these used 43 vCPU-minutes."]}}